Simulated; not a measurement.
{"material": "amorphous Hf₇₅Mg₂₅ oxide", "nominal_atomic_percent": {"Hf": 27.27, "Mg": 9.09, "O": 63.64}, "how_its_cells_were_made": "The learned potential PET-MAD-S 1.6 cooled 6 melts of about 99 atoms (starting temperature 4100 to 4200 K) at 91 to 93 K/ps, with its pressure corrected to DFT's, to 45% of their starting temperature, and then to 300 K in a few ps. VASP, in r²SCAN+rVV10 without spin, then relaxed each glass's atoms and volume at 0 K. Springs kept the hot anions from pairing. So fast a quench leaves more disorder than a real glass has, and the composition may really crystallise or unmix.", "cells": 6, "density": {"method": "The volume that VASP's r²SCAN+rVV10 gave after the learned potential's quench.", "known_error": "It was 4% from the measured density (root mean square) in 45 oxide glasses and dense films.", "g_per_cm3": 8.39}, "thermal_conductivity": {"method": "Calculated by the harmonic theory of Allen and Feldman, in r²SCAN+rVV10 without spin, by our plane-wave PAW DFT code. That relaxed each cell's atoms again at its volume, to 0.003 eV/Å, and found its force constants by perturbation theory, at 500 eV and Γ. They were interpolated to 4×4×4 wavevectors, with the long-ranged forces of the Born charges. A mode's diffusivity sums its couplings to the others by the heat flux, and we gave that sum's delta function a Gaussian's standard deviation of 1.2 meV, which is four spacings of the lower half of the modes. The modes have Bose–Einstein statistics, and the structure is frozen at every temperature. Anharmonicity, the long free paths of sound waves, any electrons' heat and a film's interfaces are left out.", "known_error": "It usually reads low, and it failed its check on films. For about 55 bulk oxide glasses at room temperature, it gave a median 0.8 of the measured value, and 0.65 to 1.1 for eight in ten. About a quarter of those were measured as diffusivities, which we multiplied by our own heat capacities. For 19 oxide and nitride films the median was 0.8 too, but that range was 0.5 to 1.6, and it predicted the changes between one laboratory's films no better than assuming none. In–Zn and In–Ga–Zn oxides read 0.45 to 0.75, and no oxide of Hf or Zr could be checked. Other temperatures are nearly unchecked, and the cold values can be much lower still, as Si₃N₄'s was at 100 K.", "numerical_tests": "In tests on three to fourteen oxide cells each, other k-points, a higher cutoff or HSE06 moved the value at 300 K by under 2%. Twice the atoms moved Al₂O₃'s by 2%, and SiO₂'s by −1 ± 8%. VASP's force constants, with our own sum, agreed within 3% in two cells.", "cautions": ["Some of these results are doubtful; see the notes after them."], "at_300_k_w_per_m_k": 0.837, "its_standard_error_over_the_cells": 0.01, "by_cell_at_300_k_w_per_m_k": {"1": 0.865, "2": 0.872, "3": 0.826, "4": 0.844, "5": 0.798, "6": 0.816}, "thermal_diffusivity_at_300_k_mm2_per_s": 0.323, "by_temperature_w_per_m_k": {"100 K": 0.398, "150 K": 0.559, "200 K": 0.683, "250 K": 0.772, "300 K": 0.837, "400 K": 0.916, "500 K": 0.96, "600 K": 0.987}, "notes_on_the_results": {"cautions": ["In cell 2, the Bragg reflections are near or over our limit for a glass, so there may be some crystalline order.", "In cell 4, some interpolated modes away from Γ are imaginary, and are left out."]}}, "minimum_thermal_conductivity": {"method": "Cahill and Pohl's formula, for comparison, with the speeds of sound from Voigt's averages of VASP's r²SCAN+rVV10 elastic constants. For those a learned potential proposed how the ions follow a strain.", "known_error": "For about 75 oxides and nitrides, the value at 300 K was a median 1.0 times the measured one, and 0.7 to 1.6 for eight in ten. Such cells' Young's moduli average about a fifth under the measured ones, so the speeds are probably a tenth low.", "longitudinal_and_transverse_speeds_km_per_s": [4.91, 2.56], "at_300_k_w_per_m_k": 0.95, "at_high_temperature_w_per_m_k": 1.1}, "thermodynamics": {"method": "Our harmonic sums over the same r²SCAN+rVV10 modes of our DFT code, at constant volume.", "known_error": "They weren't checked against measurements. They leave out anharmonicity, expansion, the glass transition and the configurational entropy.", "heat_capacity_j_per_g_k": {"100 K": 0.124, "150 K": 0.189, "200 K": 0.241, "250 K": 0.28, "300 K": 0.308, "400 K": 0.344, "500 K": 0.365, "600 K": 0.377}, "vibrational_entropy_at_300_k_j_per_k_and_mole_of_atoms": 19.7, "zero_point_energy_mev_per_atom": 68.3}, "vibrations": {"method": "Our sums over the same harmonic r²SCAN+rVV10 modes and Allen–Feldman diffusivities of our DFT code, with the cells pooled. A participation ratio is 1 where all atoms share a mode's energy equally.", "known_error": "They weren't checked against measurements. In four cells of various glasses, VASP's wavenumbers agreed within about 5 cm⁻¹ (root mean square). So small a cell describes the lowest band poorly, and overstates a localised mode's participation ratio.", "columns": ["per cent of the modes", "their mean diffusivity in mm²/s", "per cent of the conductivity at 300 K", "their mean participation ratio at Γ", "per cent of the infrared intensity at Γ, by the Born charges of every cell"], "by_wavenumber_per_cm": {"0 to 50": [1.7, 0.842, 5.9, 0.17, 0.1], "50 to 100": [7.7, 0.478, 14.9, 0.22, 0.7], "100 to 150": [9.5, 0.364, 13.7, 0.24, 1.4], "150 to 200": [8.2, 0.313, 10.0, 0.31, 3.1], "200 to 250": [7.5, 0.265, 7.4, 0.36, 5.7], "250 to 300": [6.8, 0.266, 6.4, 0.33, 11.2], "300 to 350": [7.5, 0.282, 7.1, 0.35, 14.2], "350 to 400": [7.9, 0.311, 7.7, 0.36, 14.5], "400 to 450": [7.6, 0.309, 6.9, 0.36, 13.2], "450 to 500": [7.5, 0.29, 5.9, 0.34, 11.3], "500 to 550": [7.0, 0.275, 4.8, 0.31, 9.3], "550 to 600": [5.8, 0.257, 3.4, 0.29, 5.4], "600 to 650": [4.5, 0.251, 2.3, 0.26, 3.8], "650 to 700": [3.4, 0.249, 1.5, 0.25, 1.8], "700 to 750": [3.6, 0.231, 1.4, 0.21, 1.9], "750 to 800": [2.4, 0.164, 0.6, 0.13, 1.4], "800 to 850": [1.2, 0.072, 0.1, 0.07, 0.8], "850 to 900": [0.2, 0.033, 0.0, 0.04, 0.1]}}, "dielectric_response": {"method": "Perturbation theory in r²SCAN+rVV10 by our DFT code, on a shifted 2×2×2 mesh, with the ions' part from the harmonic modes at Γ. One soft mode can dominate that part in a cell, so these are medians over every cell.", "known_error": "These weren't themselves checked against measurements. In 356 oxide cells both constants were a median 2% above those of a method in VASP, whose static constant erred by about 25% against measured oxides. That one was 1.6 to 1.8 times too high for five of nine films with much La or Zr, and only 0.4 to 0.6 of the four highest measured constants, those of Nb₂O₅, SrTa₂O₆, LaLuO₃ and a bismuth borate.", "electronic_dielectric_constant": 4.08, "static_dielectric_constant": 18.7, "mean_born_charges_e": {"Hf": 4.86, "Mg": 2.16, "O": -2.39}}, "run_times": ["r²SCAN+rVV10 relaxation, perturbation theory with a field and Allen–Feldman sums in our DFT code, 6 runs (99 atoms): 716 to 877 s each on 16 vCPUs (AMD EPYC)."]}